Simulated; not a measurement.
{"material": "amorphous Si₀.₆Sc₀.₄O₁.₈ on Si", "family": "amorphous insulators on silicon, germanium and other cubic channels", "design": {"channel": "Si", "host": "Si", "guest": "Sc", "share": 0.4, "nitrogen": 0}, "what": "one periodic stack of amorphous Si₀.₆Sc₀.₄O₁.₈ and Si(001), with two interfaces", "formula": "Sc18O97Si115", "method": "A stack is periodic, with two abrupt interfaces on Si(001), and has no native oxide, interlayer, hydrogen or fixed charge. The insulator has just enough extra anions to take the electrons of the faces' cut bonds. The insulator was melted and quenched between the faces by the learned potential PET-MAD, with every mass set to 25 u, under restraints that keep the channel whole, its back bonds free of anions, the anions apart and the film unpolarised. Then r²SCAN relaxed it for up to about eight steps at one k-point, with the channel's inner planes held, and lined up the two sides by the potentials at their atoms. The insulator's edges are medians over 6 cells of the glass alone, which PET-MAD quenched and r²SCAN relaxed. They are from PBE0 with 1/ε∞ of exact exchange, in one snapshot of PET-MAD's zero-point and 300 K vibrations. The channel's edges are HSE06's at r²SCAN's lattice, with the valence edge raised as spin–orbit coupling raises r²SCAN's. The code is our DFT code, but for the channel's lattice and spin–orbit shift and the glass's ε∞, which are VASP's.", "check_against_measurements": {"summary": "This method failed its check, against internal photoemission from one group on 12 channels and photoemission from seven groups on silicon. Between channels, a change in the insulator's conduction edge over the channel's valence edge was 0.68 eV off (root mean square), where 0.5 was allowed and predicting no change gives 0.70. A change of insulator was 0.69 eV off for electrons, against 0.64, and 0.87 for holes, against 0.92. Without silica, both were about twice as far off as predicting no change. Against internal photoemission, the conduction edges of insulators other than silica lay 0.5 eV too low on silicon, on average, and 0.5 eV too high on germanium. Barriers for holes were 0.7 eV too high on average, and Al₂O₃'s and HfO₂'s on silicon 0.9 to 2.3 eV too high. Nine of the alloy channels weren't compared, SiGe among them. The channel's gap, which the barrier for electrons subtracts, is unchecked, as are the density, the permittivity and the bonds.", "properties": {}}, "caveats": ["The potential feels no long-range field, and it sets where the ions near the interface end up, and so the interface's dipole. Melting eight pairs again in r²SCAN moved their mean barriers by up to 0.7 eV, and the standard errors leave that out.", "A stack has a gap if r²SCAN gives it over 0.3 eV at its one k-point. The others are averaged in, and the mean is unsound if they are the majority.", "By our own rule, a cell is partly crystallised if its cations' strongest Bragg peak is over half a perfect crystal's. Glassy ones have 0.15 to 0.4 of it, and some lie between.", "The hybrid's gaps of these glasses can miss those of real films by about 2 eV either way. Silica's is 9.9 eV against a measured 8.9 (Afanas'ev and Stesmans, 2000)."], "against_photoemission": "This very pair wasn't compared. In the check's Si₀.₆Hf₀.₄O₂ on Si, the insulator's conduction edge over the channel's valence edge is 0.28 eV above one group's measured value, and the barrier for holes is 1.22 eV above one group's measured value. In the check's SiO₂ on Si, the insulator's conduction edge over the channel's valence edge is 0.11 eV below the median of 3 series of measurements (whose values span 0.2 eV), and the barrier for holes is 1.13 eV above the median of 5 series of measurements (whose values span 0.5 eV). This design may miss by another amount.", "this_stack": {"electron_barrier_ev": 2.64, "hole_barrier_ev": 4.096, "r2scan_gap_at_one_k_point_ev": 0.267}, "mean_of_all_stacks": {"electron_barrier_ev": 2.176, "hole_barrier_ev": 4.56, "percent_with_a_gap": 80.0}, "partly_crystallised": false, "strongest_bragg_peak_of_the_cations": 0.17, "mean_atom_of_the_channel_faces": {"bonds_to_insulator_anions": 2.0, "bonds_to_insulator_cations": 0.0, "bonds_along_the_face": 0.125, "share_with_under_four_bonds": 0.0}, "largest_force_left_ev_angstrom": 0.101, "quench_ps": 13.8, "structure_from_learned_potential": {"lattice_angstrom": [[10.88, 0.0, 0.0], [0.0, 10.88, 0.0], [0.0, 0.0, 31.714]], "sites_fractional": [["Si", 0.9988, 0.966, 0.4298], ["Si", 0.2595, 0.2946, 0.4251], ["Si", 0.95, 0.4944, 0.4369], ["Si", 0.2774, 0.7454, 0.4258], ["Si", 0.4426, 0.9841, 0.4418], ["Si", 0.7746, 0.258, 0.4293], ["Si", 0.4936, 0.4633, 0.4178], ["Si", 0.7699, 0.7771, 0.4357], ["Si", 0.1111, 0.4, 0.3878], ["Si", 0.358, 0.1242, 0.3905], ["Si", 0.127, 0.8546, 0.3848], ["Si", 0.3906, 0.6205, 0.3818], ["Si", 0.6317, 0.349, 0.3808], ["Si", 0.8907, 0.1195, 0.3892], ["Si", 0.6146, 0.8864, 0.3968], ["Si", 0.8577, 0.6287, 0.3878], ["Si", 0.0036, 0.2543, 0.3448], ["Si", 0.2449, 0.9957, 0.3442], ["Si", 0.9932, 0.7399, 0.343], ["Si", 0.2482, 0.5044, 0.3426], ["Si", 0.4909, 0.2348, 0.3427], ["Si", 0.7476, 0.0016, 0.3477], ["Si", 0.5101, 0.76, 0.3446], ["Si", 0.7456, 0.4969, 0.3429], ["Si", 0.125, 0.125, 0.3002], ["Si", 0.375, 0.375, 0.3002], ["Si", 0.125, 0.625, 0.3002], ["Si", 0.375, 0.875, 0.3002], ["Si", 0.625, 0.125, 0.3002], ["Si", 0.875, 0.375, 0.3002], ["Si", 0.625, 0.625, 0.3002], ["Si", 0.875, 0.875, 0.3002], ["Si", 0.0, 0.0, 0.2573], ["Si", 0.25, 0.25, 0.2573], ["Si", 0.0, 0.5, 0.2573], ["Si", 0.25, 0.75, 0.2573], ["Si", 0.5, 0.0, 0.2573], ["Si", 0.75, 0.25, 0.2573], ["Si", 0.5, 0.5, 0.2573], ["Si", 0.75, 0.75, 0.2573], ["Si", 0.125, 0.375, 0.2144], ["Si", 0.375, 0.125, 0.2144], ["Si", 0.125, 0.875, 0.2144], ["Si", 0.375, 0.625, 0.2144], ["Si", 0.625, 0.375, 0.2144], ["Si", 0.875, 0.125, 0.2144], ["Si", 0.625, 0.875, 0.2144], ["Si", 0.875, 0.625, 0.2144], ["Si", 0.0, 0.25, 0.1715], ["Si", 0.25, 0.0, 0.1715], ["Si", 0.0, 0.75, 0.1715], ["Si", 0.25, 0.5, 0.1715], ["Si", 0.5, 0.25, 0.1715], ["Si", 0.75, 0.0, 0.1715], ["Si", 0.5, 0.75, 0.1715], ["Si", 0.75, 0.5, 0.1715], ["Si", 0.125, 0.125, 0.1286], ["Si", 0.375, 0.375, 0.1286], ["Si", 0.125, 0.625, 0.1286], ["Si", 0.375, 0.875, 0.1286], ["Si", 0.625, 0.125, 0.1286], ["Si", 0.875, 0.375, 0.1286], ["Si", 0.625, 0.625, 0.1286], ["Si", 0.875, 0.875, 0.1286], ["Si", 0.005, 0.9989, 0.0852], ["Si", 0.2539, 0.2474, 0.0889], ["Si", 0.9989, 0.5033, 0.0856], ["Si", 0.2495, 0.7514, 0.0845], ["Si", 0.5051, 0.9968, 0.0834], ["Si", 0.7514, 0.2452, 0.0841], ["Si", 0.5007, 0.4979, 0.0868], ["Si", 0.7457, 0.7552, 0.0852], ["Si", 0.1338, 0.3757, 0.0483], ["Si", 0.3736, 0.1244, 0.0466], ["Si", 0.1278, 0.8778, 0.0386], ["Si", 0.3921, 0.638, 0.0461], ["Si", 0.6151, 0.3634, 0.0426], ["Si", 0.8869, 0.1274, 0.0414], ["Si", 0.6316, 0.8779, 0.036], ["Si", 0.8763, 0.6362, 0.0433], ["Si", 0.0359, 0.2428, 0.0011], ["Si", 0.2382, 0.0312, 0.9989], ["Si", 0.9595, 0.7966, 0.9983], ["Si", 0.2773, 0.4924, 0.0105], ["Si", 0.49, 0.3095, 0.981], ["Si", 0.8105, 0.965, 0.9996], ["Si", 0.5411, 0.741, 0.9842], ["Si", 0.7279, 0.5192, 0.008], ["O", 0.3095, 0.9934, 0.9549], ["O", 0.2519, 0.6579, 0.9018], ["O", 0.5083, 0.3476, 0.7034], ["O", 0.1693, 0.9029, 0.8218], ["Sc", 0.8611, 0.6583, 0.5259], ["O", 0.1303, 0.966, 0.5614], ["O", 0.4337, 0.8068, 0.882], ["Sc", 0.6652, 0.7713, 0.6185], ["O", 0.549, 0.7711, 0.6908], ["O", 0.63, 0.1083, 0.5465], ["O", 0.6665, 0.8404, 0.8594], ["O", 0.7765, 0.2308, 0.927], ["Sc", 0.9529, 0.8949, 0.5827], ["O", 0.0843, 0.7158, 0.7803], ["O", 0.2902, 0.7081, 0.5425], ["Sc", 0.5278, 0.3171, 0.6398], ["Sc", 0.2837, 0.0189, 0.7204], ["Si", 0.1853, 0.3222, 0.5169], ["O", 0.6116, 0.6063, 0.9896], ["O", 0.592, 0.5604, 0.7351], ["O", 0.3753, 0.9104, 0.5709], ["Si", 0.8639, 0.1703, 0.6317], ["Si", 0.4208, 0.0622, 0.9298], ["O", 0.9234, 0.0913, 0.5914], ["O", 0.4855, 0.1778, 0.8043], ["O", 0.3457, 0.36, 0.6315], ["Si", 0.6621, 0.3075, 0.9065], ["O", 0.5484, 0.3269, 0.5149], ["Si", 0.0182, 0.2116, 0.8604], ["Si", 0.5348, 0.0469, 0.7791], ["O", 0.0551, 0.9192, 0.6398], ["Sc", 0.2484, 0.565, 0.6472], ["O", 0.4774, 0.9393, 0.807], ["Si", 0.1771, 0.5474, 0.9243], ["O", 0.9653, 0.3464, 0.8664], ["O", 0.7637, 0.3067, 0.549], ["O", 0.2345, 0.6634, 0.4686], ["Si", 0.955, 0.6962, 0.9047], ["O", 0.1923, 0.5581, 0.9744], ["O", 0.4443, 0.0446, 0.4885], ["O", 0.9624, 0.5602, 0.4819], ["Sc", 0.6651, 0.5742, 0.919], ["Si", 0.3909, 0.7615, 0.5787], ["Si", 0.6235, 0.0846, 0.5993], ["Sc", 0.3626, 0.7682, 0.6972], ["Si", 0.9918, 0.9715, 0.6834], ["Sc", 0.1055, 0.15, 0.5762], ["O", 0.3856, 0.3286, 0.8567], ["O", 0.2636, 0.1107, 0.6129], ["O", 0.9811, 0.1233, 0.9011], ["O", 0.2186, 0.415, 0.908], ["Sc", 0.9027, 0.4124, 0.918], ["O", 0.0323, 0.5657, 0.9134], ["Si", 0.0489, 0.8129, 0.8174], ["Si", 0.2404, 0.3518, 0.8626], ["O", 0.3318, 0.9291, 0.6697], ["Sc", 0.0043, 0.411, 0.5983], ["O", 0.6363, 0.4274, 0.6093], ["O", 0.8798, 0.8798, 0.4404], ["O", 0.0144, 0.7557, 0.8628], ["O", 0.1705, 0.5175, 0.75], ["O", 0.3824, 0.101, 0.8821], ["O", 0.4877, 0.5787, 0.9026], ["O", 0.1689, 0.2231, 0.8606], ["O", 0.9429, 0.9029, 0.8001], ["Si", 0.5587, 0.4764, 0.505], ["Si", 0.8368, 0.0974, 0.9109], ["O", 0.0798, 0.9821, 0.4724], ["O", 0.8144, 0.7776, 0.5841], ["O", 0.9834, 0.7756, 0.9474], ["O", 0.0578, 0.3058, 0.5431], ["O", 0.5759, 0.3672, 0.9438], ["Si", 0.6447, 0.685, 0.7141], ["O", 0.7225, 0.4255, 0.8852], ["Si", 0.857, 0.7269, 0.7101], ["O", 0.0028, 0.7809, 0.5332], ["O", 0.5865, 0.5045, 0.4563], ["O", 0.3683, 0.3917, 0.9872], ["Si", 0.6677, 0.2327, 0.5195], ["O", 0.2438, 0.1384, 0.7703], ["Sc", 0.0885, 0.0487, 0.786], ["O", 0.5442, 0.9818, 0.9237], ["O", 0.3112, 0.732, 0.622], ["O", 0.2841, 0.2027, 0.6905], ["Si", 0.2577, 0.2398, 0.642], ["Si", 0.5749, 0.8569, 0.897], ["Sc", 0.3418, 0.826, 0.8107], ["O", 0.6205, 0.7704, 0.9379], ["O", 0.378, 0.3835, 0.4383], ["O", 0.8609, 0.5161, 0.5753], ["O", 0.6334, 0.9449, 0.611], ["O", 0.4048, 0.7341, 0.9615], ["O", 0.4571, 0.1761, 0.9608], ["Si", 0.2755, 0.5188, 0.7872], ["Si", 0.1019, 0.6434, 0.7358], ["O", 0.9937, 0.3258, 0.9629], ["Si", 0.4582, 0.2014, 0.8542], ["O", 0.5261, 0.711, 0.5833], ["O", 0.7474, 0.7247, 0.4821], ["O", 0.3372, 0.6449, 0.8], ["O", 0.9615, 0.627, 0.7184], ["Sc", 0.1472, 0.8583, 0.5112], ["O", 0.2161, 0.4689, 0.5206], ["O", 0.1332, 0.1333, 0.9879], ["O", 0.7498, 0.7379, 0.7469], ["O", 0.7175, 0.1987, 0.4732], ["O", 0.3178, 0.8563, 0.7485], ["O", 0.1003, 0.5403, 0.6209], ["O", 0.812, 0.0027, 0.9497], ["O", 0.182, 0.6921, 0.696], ["O", 0.3487, 0.8627, 0.4489], ["O", 0.7533, 0.673, 0.6751], ["O", 0.7119, 0.1654, 0.6294], ["Sc", 0.2377, 0.9261, 0.6192], ["O", 0.7757, 0.0556, 0.8684], ["O", 0.39, 0.5656, 0.6922], ["O", 0.8868, 0.314, 0.6317], ["O", 0.6709, 0.5255, 0.5338], ["O", 0.433, 0.5488, 0.5134], ["O", 0.9802, 0.1517, 0.8161], ["O", 0.2724, 0.2201, 0.5404], ["O", 0.0883, 0.0004, 0.7206], ["Sc", 0.3777, 0.241, 0.7479], ["O", 0.9101, 0.0924, 0.6729], ["Si", 0.7344, 0.4399, 0.5717], ["O", 0.6799, 0.0367, 0.7773], ["O", 0.1199, 0.2734, 0.6262], ["Sc", 0.4038, 0.0913, 0.5482], ["Sc", 0.7685, 0.9461, 0.8212], ["Si", 0.2926, 0.591, 0.5097], ["O", 0.9002, 0.8612, 0.6972], ["O", 0.4666, 0.0806, 0.7346], ["O", 0.5881, 0.2165, 0.8768], ["O", 0.8199, 0.6498, 0.8985], ["O", 0.2093, 0.4457, 0.8248], ["O", 0.4939, 0.1572, 0.6055], ["Si", 0.3951, 0.6876, 0.9115], ["O", 0.8636, 0.3715, 0.4434], ["Si", 0.4716, 0.4807, 0.7223], ["O", 0.1826, 0.2741, 0.469], ["O", 0.7891, 0.4865, 0.9636], ["O", 0.3886, 0.4341, 0.7642]]}, "structure_after_r2scan": {"lattice_angstrom": [[10.88, 0.0, 0.0], [0.0, 10.88, 0.0], [0.0, 0.0, 31.714]], "sites_fractional": [["Si", 0.9961, 0.9648, 0.428], ["Si", 0.2574, 0.2929, 0.4228], ["Si", 0.9498, 0.4938, 0.4346], ["Si", 0.2754, 0.7463, 0.424], ["Si", 0.4414, 0.9839, 0.4393], ["Si", 0.7735, 0.2591, 0.4273], ["Si", 0.4914, 0.4625, 0.416], ["Si", 0.7671, 0.7772, 0.4335], ["Si", 0.1095, 0.4, 0.3869], ["Si", 0.3557, 0.1231, 0.3893], ["Si", 0.1248, 0.854, 0.3837], ["Si", 0.3896, 0.6209, 0.3811], ["Si", 0.6304, 0.3491, 0.3795], ["Si", 0.8899, 0.1196, 0.3885], ["Si", 0.6126, 0.8876, 0.3962], ["Si", 0.8558, 0.6289, 0.3871], ["Si", 0.0027, 0.254, 0.3441], ["Si", 0.2438, 0.9942, 0.3433], ["Si", 0.9919, 0.7387, 0.3422], ["Si", 0.2475, 0.5039, 0.3421], ["Si", 0.4898, 0.2342, 0.3419], ["Si", 0.7475, 0.0014, 0.347], ["Si", 0.5097, 0.7601, 0.344], ["Si", 0.7454, 0.4966, 0.3421], ["Si", 0.125, 0.125, 0.3002], ["Si", 0.375, 0.375, 0.3002], ["Si", 0.125, 0.625, 0.3002], ["Si", 0.375, 0.875, 0.3002], ["Si", 0.625, 0.125, 0.3002], ["Si", 0.875, 0.375, 0.3002], ["Si", 0.625, 0.625, 0.3002], ["Si", 0.875, 0.875, 0.3002], ["Si", 0.0, 0.0, 0.2573], ["Si", 0.25, 0.25, 0.2573], ["Si", 0.0, 0.5, 0.2573], ["Si", 0.25, 0.75, 0.2573], ["Si", 0.5, 0.0, 0.2573], ["Si", 0.75, 0.25, 0.2573], ["Si", 0.5, 0.5, 0.2573], ["Si", 0.75, 0.75, 0.2573], ["Si", 0.125, 0.375, 0.2144], ["Si", 0.375, 0.125, 0.2144], ["Si", 0.125, 0.875, 0.2144], ["Si", 0.375, 0.625, 0.2144], ["Si", 0.625, 0.375, 0.2144], ["Si", 0.875, 0.125, 0.2144], ["Si", 0.625, 0.875, 0.2144], ["Si", 0.875, 0.625, 0.2144], ["Si", 0.0, 0.25, 0.1715], ["Si", 0.25, 0.0, 0.1715], ["Si", 0.0, 0.75, 0.1715], ["Si", 0.25, 0.5, 0.1715], ["Si", 0.5, 0.25, 0.1715], ["Si", 0.75, 0.0, 0.1715], ["Si", 0.5, 0.75, 0.1715], ["Si", 0.75, 0.5, 0.1715], ["Si", 0.125, 0.125, 0.1286], ["Si", 0.375, 0.375, 0.1286], ["Si", 0.125, 0.625, 0.1286], ["Si", 0.375, 0.875, 0.1286], ["Si", 0.625, 0.125, 0.1286], ["Si", 0.875, 0.375, 0.1286], ["Si", 0.625, 0.625, 0.1286], ["Si", 0.875, 0.875, 0.1286], ["Si", 0.0047, 0.9992, 0.085], ["Si", 0.2515, 0.2537, 0.0883], ["Si", 0.9983, 0.5039, 0.0854], ["Si", 0.2511, 0.7495, 0.0842], ["Si", 0.5114, 0.9941, 0.0832], ["Si", 0.7522, 0.2445, 0.0841], ["Si", 0.5004, 0.4987, 0.0866], ["Si", 0.7457, 0.7558, 0.0847], ["Si", 0.1312, 0.3781, 0.0465], ["Si", 0.3572, 0.1053, 0.0508], ["Si", 0.1252, 0.8733, 0.0389], ["Si", 0.3932, 0.6381, 0.0444], ["Si", 0.6189, 0.3663, 0.0431], ["Si", 0.8864, 0.1275, 0.0411], ["Si", 0.6331, 0.878, 0.0338], ["Si", 0.876, 0.6366, 0.0425], ["Si", 0.0339, 0.2418, 0.001], ["Si", 0.2292, 0.0261, 0.9983], ["Si", 0.9576, 0.7983, 0.9981], ["Si", 0.2777, 0.4912, 0.0094], ["Si", 0.4978, 0.3137, 0.9826], ["Si", 0.8111, 0.9658, 0.9995], ["Si", 0.5267, 0.7341, 0.9882], ["Si", 0.7278, 0.521, 0.0072], ["O", 0.3103, 0.9968, 0.9557], ["O", 0.2526, 0.6553, 0.8987], ["O", 0.4992, 0.3439, 0.7004], ["O", 0.163, 0.9064, 0.8176], ["Sc", 0.8579, 0.6542, 0.5226], ["O", 0.1235, 0.9643, 0.5591], ["O", 0.4291, 0.8124, 0.8827], ["Sc", 0.6566, 0.7671, 0.6154], ["O", 0.544, 0.7626, 0.6836], ["O", 0.6299, 0.1052, 0.5435], ["O", 0.6591, 0.8453, 0.8604], ["O", 0.7754, 0.2353, 0.9248], ["Sc", 0.9442, 0.8924, 0.5795], ["O", 0.0777, 0.7187, 0.7782], ["O", 0.281, 0.7021, 0.5411], ["Sc", 0.5223, 0.3108, 0.637], ["Sc", 0.277, 0.0145, 0.7189], ["Si", 0.1785, 0.3192, 0.5142], ["O", 0.6106, 0.604, 0.9878], ["O", 0.5829, 0.5574, 0.731], ["O", 0.3661, 0.9065, 0.5673], ["Si", 0.8566, 0.167, 0.629], ["Si", 0.4243, 0.0709, 0.9343], ["O", 0.9152, 0.0884, 0.5887], ["O", 0.4684, 0.1741, 0.8046], ["O", 0.3417, 0.3534, 0.628], ["Si", 0.6641, 0.3154, 0.9037], ["O", 0.5421, 0.3238, 0.513], ["Si", 0.0164, 0.2131, 0.859], ["Si", 0.5248, 0.0477, 0.7797], ["O", 0.0481, 0.9175, 0.6367], ["Sc", 0.2372, 0.5668, 0.645], ["O", 0.4687, 0.9366, 0.8061], ["Si", 0.1765, 0.5479, 0.9224], ["O", 0.9663, 0.3485, 0.8657], ["O", 0.7575, 0.3066, 0.5467], ["O", 0.229, 0.6652, 0.4668], ["Si", 0.9579, 0.7027, 0.9047], ["O", 0.1955, 0.5554, 0.9722], ["O", 0.442, 0.0456, 0.4862], ["O", 0.9629, 0.5583, 0.4801], ["Sc", 0.6665, 0.5871, 0.9193], ["Si", 0.3826, 0.7584, 0.576], ["Si", 0.6178, 0.0807, 0.5956], ["Sc", 0.3571, 0.7656, 0.6939], ["Si", 0.9844, 0.968, 0.6804], ["Sc", 0.099, 0.1468, 0.5736], ["O", 0.3815, 0.3395, 0.8528], ["O", 0.2565, 0.107, 0.6103], ["O", 0.9803, 0.1243, 0.8995], ["O", 0.2122, 0.4145, 0.9053], ["Sc", 0.9037, 0.4137, 0.918], ["O", 0.031, 0.5694, 0.9124], ["Si", 0.043, 0.8154, 0.8158], ["Si", 0.235, 0.3541, 0.8597], ["O", 0.3234, 0.9271, 0.6674], ["Sc", 0.9983, 0.4074, 0.595], ["O", 0.6307, 0.4252, 0.608], ["O", 0.8774, 0.8794, 0.4396], ["O", 0.0171, 0.759, 0.8619], ["O", 0.164, 0.5202, 0.747], ["O", 0.3874, 0.1284, 0.8888], ["O", 0.4902, 0.5824, 0.9006], ["O", 0.1677, 0.2227, 0.857], ["O", 0.9336, 0.9024, 0.7994], ["Si", 0.5515, 0.4735, 0.5034], ["Si", 0.8361, 0.1008, 0.9106], ["O", 0.077, 0.9814, 0.4708], ["O", 0.8077, 0.7751, 0.5822], ["O", 0.9909, 0.7802, 0.9474], ["O", 0.0503, 0.3018, 0.54], ["O", 0.5695, 0.3595, 0.9406], ["Si", 0.638, 0.6792, 0.7092], ["O", 0.7265, 0.4363, 0.8855], ["Si", 0.8492, 0.7241, 0.7067], ["O", 0.9951, 0.7812, 0.5305], ["O", 0.5831, 0.5019, 0.4551], ["O", 0.371, 0.3897, 0.9873], ["Si", 0.6629, 0.2314, 0.517], ["O", 0.2308, 0.1379, 0.7668], ["Sc", 0.0761, 0.0513, 0.7831], ["O", 0.5441, 0.9902, 0.9237], ["O", 0.3046, 0.7307, 0.6198], ["O", 0.2786, 0.1977, 0.6876], ["Si", 0.2521, 0.236, 0.6393], ["Si", 0.5694, 0.8608, 0.899], ["Sc", 0.334, 0.8238, 0.8087], ["O", 0.6112, 0.7739, 0.9394], ["O", 0.3761, 0.3813, 0.4362], ["O", 0.8547, 0.5138, 0.573], ["O", 0.6239, 0.9408, 0.6074], ["O", 0.3971, 0.73, 0.9603], ["O", 0.4627, 0.1702, 0.9714], ["Si", 0.268, 0.5179, 0.7845], ["Si", 0.0949, 0.6462, 0.7338], ["O", 0.9923, 0.3224, 0.9619], ["Si", 0.4573, 0.2139, 0.8542], ["O", 0.5178, 0.7075, 0.58], ["O", 0.7445, 0.7221, 0.48], ["O", 0.3309, 0.6429, 0.7976], ["O", 0.955, 0.6272, 0.7165], ["Sc", 0.142, 0.8561, 0.5088], ["O", 0.2078, 0.4661, 0.5176], ["O", 0.1302, 0.132, 0.9863], ["O", 0.7393, 0.7364, 0.7423], ["O", 0.7136, 0.1989, 0.4708], ["O", 0.3168, 0.8514, 0.7459], ["O", 0.0954, 0.5395, 0.6156], ["O", 0.8132, 0.0078, 0.9497], ["O", 0.1734, 0.694, 0.6933], ["O", 0.3483, 0.8621, 0.4473], ["O", 0.7496, 0.6646, 0.6715], ["O", 0.7045, 0.1606, 0.6268], ["Sc", 0.2301, 0.9236, 0.6164], ["O", 0.773, 0.0583, 0.8685], ["O", 0.3802, 0.5619, 0.6891], ["O", 0.88, 0.3104, 0.6285], ["O", 0.6617, 0.524, 0.5327], ["O", 0.4249, 0.5452, 0.5109], ["O", 0.9732, 0.1547, 0.8149], ["O", 0.2649, 0.2184, 0.5385], ["O", 0.08, 0.9944, 0.718], ["Sc", 0.3673, 0.2385, 0.7461], ["O", 0.9033, 0.0899, 0.6702], ["Si", 0.7275, 0.4387, 0.5699], ["O", 0.6702, 0.041, 0.7787], ["O", 0.1145, 0.2715, 0.6234], ["Sc", 0.3964, 0.0887, 0.5449], ["Sc", 0.7601, 0.9483, 0.8221], ["Si", 0.2849, 0.5881, 0.5072], ["O", 0.8903, 0.8581, 0.6928], ["O", 0.4576, 0.0788, 0.7346], ["O", 0.5953, 0.2347, 0.8691], ["O", 0.8197, 0.6669, 0.8993], ["O", 0.1986, 0.4447, 0.8214], ["O", 0.4877, 0.153, 0.6012], ["Si", 0.3945, 0.6885, 0.9104], ["O", 0.8618, 0.372, 0.4421], ["Si", 0.4624, 0.4767, 0.719], ["O", 0.1792, 0.2705, 0.4665], ["O", 0.7884, 0.4888, 0.9624], ["O", 0.3793, 0.4325, 0.761]]}, "definitions": "The barrier for holes is the channel's valence edge less the insulator's, and that for electrons is the insulator's conduction edge less the channel's. By our own rule, the glass's valence edge passes over one filled level for every 20 anions, which in oxides usually puts it 0.2 to 0.7 eV under the highest, and with nitrogen can put it further. Its conduction edge passes over up to as many empty levels that are spread over fewer than ten atoms.", "run_times": ["r²SCAN and HSE06 on the channel's crystal in our DFT code (8 atoms): 26 s on 16 vCPUs (Intel Xeon).", "melt, quench and vibrations of the glass with PET-MAD, 6 runs (112 atoms): 978 to 3,005 s each on 4 vCPUs (AMD EPYC, Intel Xeon).", "r²SCAN relaxation of the glass in our DFT code, 6 runs (112 atoms): 117 to 459 s each on 16 vCPUs (AMD EPYC).", "levels of the glass in our DFT code, once with HSE06 and twice with dielectric-dependent PBE0, 6 runs (112 atoms): 226 to 379 s each on 16 vCPUs (AMD EPYC, Intel Xeon).", "melt and quench of the insulator on the channel with PET-MAD, 10 runs (230 atoms): 698 to 2,153 s each on 16 vCPUs (AMD EPYC, Intel Xeon).", "r²SCAN relaxation of the stack in our DFT code, 10 runs (230 atoms): 158 to 344 s each on 16 vCPUs (AMD EPYC, Intel Xeon)."]}